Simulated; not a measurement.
{"formula": "K2Hg2(SO3)Cl4", "space_group": "P2_1/m", "property": "orbital make-up of the electronic states", "method": {"name": "r²SCAN, with Löwdin's projections of the states", "program": "our DFT code", "known_error": "In our tests on 61 crystals, our DFT code and VASP agreed within 0.05 eV on a centre and 1 point on a share nine times in ten, but another choice of orbitals often changes a share by 10 to 60% of itself, and typically moves a centre by 0.1 eV, or by 0.3 for an early metal's d and 0.7 for a metal's p."}, "notes": ["Our DFT code projects the states on free atoms' orbitals, made orthogonal by Löwdin's method, and our own script averages over energy, so counts and shares are approximate.", "A shell's centre is the mean energy of the middle 80% of its filled states, over all its element's atoms, and its marks are the means around their 10% and 90% points. Its count includes its share of the bonds, so a formally empty shell has one too.", "What a shell has below the lowest energy that is counted, as in the 2s bands of N, O and F, is left out, so its count can be short.", "Energies are from the valence-band top, and states are counted down to −12 eV, or −17 for K 3p and Hg 5d. A shell may have gaps between its marks, so its centre is a mean and needn't be a level. Weight in a distant band can pull a mark far out, and the centre too.", "The shares of the highest filled and the lowest empty state are means over any states that are degenerate with them. Those within 0.3 eV can differ, since a flatter band nearby can outweigh that state.", "These states are calculated without spin–orbit coupling, which would split Hg 5d.", "The remaining notes are on the crystal's structure and ground state.", "The gap in r²SCAN is typically 20 to 30% too narrow, by our tests."], "caution": "Some of these results are doubtful; see the notes after them.", "structure": {"cell": {"a": 9.612, "b": 5.997, "c": 10.253, "beta": 110.57}, "sites": [["K", "2e", 0.1014, 0.25, 0.1776], ["K", "2e", 0.628, 0.25, 0.9444], ["Hg", "2e", 0.0857, 0.25, 0.6336], ["Hg", "2e", 0.613, 0.25, 0.4723], ["O", "2e", 0.3521, 0.25, 0.9184], ["O", "4f", 0.1384, 0.0471, 0.9331], ["S", "2e", 0.1905, 0.25, 0.8823], ["Cl", "2e", 0.3382, 0.25, 0.5325], ["Cl", "2e", 0.4793, 0.25, 0.2311], ["Cl", "2e", 0.7769, 0.25, 0.7085], ["Cl", "2e", 0.9185, 0.25, 0.391]], "relaxed_in": "r²SCAN", "starting_structure": "a calculated one from the Materials Project"}, "values": {"filled_shells": {"K 3p": {"electrons_per_atom": 6.0, "centre_eV": -11.88, "lower_mark_eV": -11.9, "upper_mark_eV": -11.8}, "Hg 5d": {"electrons_per_atom": 9.9, "centre_eV": -5.75, "lower_mark_eV": -6.6, "upper_mark_eV": -4.5}, "O 2p": {"electrons_per_atom": 4.9, "centre_eV": -3.18, "lower_mark_eV": -6.8, "upper_mark_eV": -0.9}, "S 3p": {"electrons_per_atom": 1.9, "centre_eV": -6.58, "lower_mark_eV": -9.7, "upper_mark_eV": -3.1}, "Cl 3p": {"electrons_per_atom": 5.6, "centre_eV": -2.06, "lower_mark_eV": -4.4, "upper_mark_eV": -0.9}}, "shares_within_0.3_eV_of_the_valence_band_top_percent": {"Cl 3p": 35, "O 2p": 30, "Hg 5d": 6, "S 3p": 5, "the rest": 24}, "shares_within_0.3_eV_of_the_conduction_band_bottom_percent": {"Cl 3p": 31, "Hg 5d": 4, "O 2p": 3, "S 3p": 2, "the rest": 59}, "shares_of_the_highest_filled_state_percent": {"Cl 3p": 38, "O 2p": 29, "Hg 5d": 7, "S 3p": 6, "the rest": 22}, "shares_of_the_lowest_empty_state_percent": {"Cl 3p": 28, "Hg 5d": 5, "S 3p": 4, "O 2p": 3, "the rest": 60}}, "ground_state": {"method": "r²SCAN", "program": "our DFT code", "energy_above_hull_meV_per_atom": 36, "magnetic_order": "none"}, "notes_on_the_results": {"notes": ["The highest energy at which K 3p holds most of the states is −11.78 eV, and the next band begins 1.75 eV above that.", "The rest of the states lies in shells that aren't named, such as most elements' outer s, or in no orbital, as between the atoms. At the conduction-band bottom it is so large that the named shells are a poor description. Most metals' empty p shells aren't projected on, so their neighbours' counts and shares take in part of that weight."]}, "run_times": {"this_property": ["Our DFT code, r²SCAN single point with density of states (24 atoms, 45 k-points, 420-point k-mesh for the density of states): 76 s on 16 vCPUs (AMD EPYC)."]}}